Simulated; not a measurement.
{"formula": "EuSbBS4", "space_group": "Pnma", "property": "Mössbauer parameters", "of": {"nucleus": "151Eu"}, "method": {"name": "r²SCAN", "program": "dft", "known_error": "In our tests its isomer shifts missed 26 measured ones by 1.3 mm/s on average, of a range of 14."}, "notes": ["The parameters are for atoms at rest. Velocities are for the γ ray of 21.54 keV. The coupling is eQVzz, for the ground level's tabulated quadrupole moment Q of +903 mb (Stone, IAEA, INDC(NDS)-0833, 2021).", "The isomer shift is against EuF₃, from the density at the nucleus by a straight line that is fitted to the measured shifts of 26 sites. It spreads the shifts of Eu(II) about half as widely again as they are measured. For Eu(III) it has held only in oxides and a fluoride. Beside Cl and Br, r²SCAN left that ion partly divalent, and its shift 4 mm/s too low. We haven't compared this nucleus's calculated couplings with measured ones.", "Spin–orbit coupling is left out, which can move the gradients at and beside Eu and Sb. In our tests it moved some heavy elements' by next to nothing, and Bi's in Bi₂Se₃ by over half.", "The gradients are those of the magnetic state, whose order, uneven filling of the orbitals or slight distortion can give a site a gradient or an asymmetry that the structure's symmetry forbids.", "The remaining notes are on the crystal's structure and ground state.", "r²SCAN can make the volume of a compound of divalent Eu 5% too small.", "r²SCAN puts europium's filled 4f states too high, so the real gap may be much wider than r²SCAN's.", "The ground state's two gaps alone don't show whether spin–orbit coupling has inverted the bands.", "With spin–orbit coupling a gap in r²SCAN is usually too narrow, unless the bands are inverted, so it needn't be nearer the real one than the gap without.", "r²SCAN can choose the wrong magnetic order, or give one to a crystal that really has none."], "values": {"sites": {"Eu": {"isomer_shift_mm_per_s": -13.6, "quadrupole_coupling_mm_per_s": -5.13, "Vzz_1e21_V_per_m2": -4.08, "asymmetry": 0.69, "Vzz_axis": "at 24° to its shortest bond (to S)"}}}, "structure": {"cell": {"a": 9.33, "b": 6.182, "c": 11.283}, "sites": [["Eu", "4c", 0.0056, 0.25, 0.166], ["Sb", "4c", 0.1922, 0.25, 0.5494], ["B", "4c", 0.3084, 0.25, 0.9517], ["S", "4c", 0.3157, 0.25, 0.1105], ["S", "4c", 0.444, 0.25, 0.5915], ["S", "8d", 0.1989, 0.0015, 0.3697]], "relaxed_in": "r²SCAN", "starting_structure": "a guess, made by putting other elements into another crystal's structure, and relaxing or resizing it with learned potentials"}, "ground_state": {"method": "r²SCAN", "program": "dft", "energy_above_hull_meV_per_atom": 4, "magnetic_order": "ferromagnetic"}, "notes_on_the_results": {"notes": ["No hyperfine field is given, since in our tests at Eu and Gd its contact part was 3 to 8 times the whole measured field."]}, "run_times": {"this_property": ["r²SCAN single point with electric field gradients (28 atoms, 64 k-points, spin-polarised): 2.0 min on 16 vCPUs (Intel Xeon)."]}}